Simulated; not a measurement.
{"formula": "CaSiN2", "space_group": "Pna2_1", "property": "spin–orbit splittings at the band edges", "method": {"name": "r²SCAN with spin–orbit coupling", "program": "dft", "known_error": "In our tests on 11 semiconductors with no atom heavier than tellurium, r²SCAN's split-off energies were typically 5% under the measured ones (in Carrier and Wei, arXiv:cond-mat/0403409), while its gaps are usually too narrow, and its spin splittings have had only one test against measurement (Sakano et al., arXiv:1205.3005)."}, "notes": ["The bands, and so the gap, were made self-consistent with spin–orbit coupling, with no atom moved.", "Coordinates of k are in the reciprocal axes of the conventional cell.", "The remaining notes are on the crystal's structure and ground state.", "The gap in r²SCAN is typically 20 to 30% too narrow, by our tests."], "structure": {"cell": {"a": 5.264, "b": 7.29, "c": 5.165}, "sites": [["Ca", "4a", 0.0649, 0.1212, 0], ["Si", "4a", 0.0567, 0.6256, 0.028], ["N", "4a", 0.0138, 0.5728, 0.3553], ["N", "4a", 0.1233, 0.1776, 0.4657]], "relaxed_in": "r²SCAN", "starting_structure": "a guess, made by putting other elements into a known structure and scaling its cell"}, "values": {"r²SCAN_gap_without_the_coupling_eV": 3.9, "r²SCAN_gap_with_the_coupling_eV": 3.9, "valence_top_at": "Γ", "conduction_bottom_at": "near k = (0.2, 0.26, 0)", "valence_spin_splitting_meV": 0, "valence_spin_splitting_coefficient_α_eV_Å": "under 0.05", "conduction_spin_splitting_meV": 6}, "measured": ["Measured on CaSiN2 (orthorhombic, Pbca): optical gap 4.16 eV (powder, diffuse reflection spectrum).", "Measured on CaSiN2 (Pbca): optical gap 4.5 eV (at an unstated temperature, by diffuse reflectance)."], "ground_state": {"method": "r²SCAN", "program": "dft", "energy_above_hull_meV_per_atom": 21, "magnetic_order": "none"}, "notes_on_the_results": {"notes": ["Without the coupling, neither edge is a threefold level that lies clear of the other bands, so no split-off energy is given.", "Spins at the valence edge: the band's two branches lie within 1 meV of each other. Near Γ they have no splitting that is linear in k, or one with a coefficient under 0.05 eV Å. The fit gives about 0.016, which is too small to be resolved here.", "Spins at the conduction edge: the band's two branches lie 6.0 meV apart. The edge is a valley away from the k-points at which time reversal makes them meet, so it has no linear coefficient.", "The remaining notes are on the crystal's structure and ground state.", "The crystal lies 21 meV per atom above another structure of this formula, one from our own calculations in space group P2_12_12_1.", "Another structure of this formula, a measured one (COD 4311197) in space group Pbca, lies 6 meV per atom below the crystal."]}, "run_times": {"this_property": ["r²SCAN+SOC single point with band energies (16 atoms, 54 k-points, with a search for the band edges over many further k-points): 44 s on 16 vCPUs (AMD EPYC)."]}}